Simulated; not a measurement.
{"formula": "Rb2Al2SnSi", "space_group": "P4mm", "property": "relaxed structure and formation energy", "method": {"name": "r²SCAN", "program": "dft", "known_error": "On alloys and other crystals with few anions or none in our tests, it missed measured formation enthalpies by 0.05 eV per atom and volumes by 1.5% on average. Its competing phases and elements may have used any of our builds. Put on one zero, their energies agreed within 0.13 meV per atom in nine of ten, but about one magnetic run in fifty ended in another state."}, "notes": ["A learned potential took the relaxation's first steps, and DFT finished it. No distortion of lower symmetry was looked for, except any that an order of spins or orbitals brings, so the crystal may be unstable against one.", "The values with spin–orbit coupling rest on a further run, with no atom moved. All the others leave it out.", "The hull is built from a list of measured and predicted phases of these elements, in the same method. Most of those were relaxed by a learned potential and then loosely by DFT, which in a few left the potential's cell as it was.", "The states at the Fermi level are averaged over about 0.1 eV.", "A label such as Rb1 counts that element's sites, in the structure's order.", "The formation energy is relative to bcc Rb, fcc Al, grey Sn and diamond Si.", "Our list of phases has no other structure of this formula, so none was compared.", "r²SCAN puts grey tin, the reference for Sn, about 0.1 eV per atom too far below white tin, the metal (against the real difference in Mehl et al., arXiv:2010.07168). So a metal's formation energy can be about 0.1 eV too high for each Sn atom, as our fit to measured intermetallics also finds, with a wide scatter. That changes its energy above the hull only where elemental Sn is a competing phase."], "values": {"formation_energy_eV_per_atom": -0.136, "energy_above_hull_meV_per_atom": 46, "cohesive_energy_eV_per_atom": 2.9, "band_gap_eV": 0.0, "states_at_fermi_level_per_eV_per_atom": 0.16, "unenhanced_sommerfeld_coefficient_mJ_per_K2_per_mol_of_atoms": 0.37, "density_g_per_cm3": 3.48, "volume_Å3_per_atom": 29.53, "magnetic_order": "none", "formation_energy_with_spin_orbit_eV_per_atom": -0.137, "band_gap_with_spin_orbit_eV": 0.0, "states_at_fermi_level_with_spin_orbit_per_eV_per_atom": 0.14, "dimensions_of_bonding": 3, "is_polar": true, "nearest_neighbours_Å": {"Al–Si": 2.64, "Al–Sn": 2.8, "Rb–Si": 3.5, "Rb–Sn": 3.52}, "neighbours": {"Rb1": "4 Si at 3.50 Å, 4 Al at 3.69 Å, 8 Rb (4 at 4.16 and 4 at 4.46 Å) and 1 Sn at 4.28 Å [1 more Sn at 4.64 Å]", "Rb2": "4 Sn at 3.52 Å, 4 Al at 3.96 Å and 4 Rb at 4.16 Å", "Al": "2 Si at 2.64 Å, 2 Sn at 2.80 Å, 4 Al at 3.15 Å and 4 Rb (2 at 3.69 and 2 at 3.96 Å)", "Sn": "4 Al at 2.80 Å and 5 Rb (4 at 3.52 and 1 at 4.28 Å) [1 more Rb at 4.64 Å]", "Si": "4 Al at 2.64 Å and 4 Rb at 3.50 Å"}, "lowest_mixture_of_other_formulas": [{"formula": "RbAlSi", "space_group": "P4/nmm", "share_of_atoms": 0.5, "formation_energy_eV_per_atom": -0.115, "structure_is_by_analogy": true}, {"formula": "RbSn", "space_group": "I4_1/acd", "share_of_atoms": 0.333, "formation_energy_eV_per_atom": -0.374, "structure_is_from": "the Materials Project"}, {"formula": "Al", "share_of_atoms": 0.167}], "energy_above_that_mixture_meV_per_atom": 46}, "structure": {"cell": {"a": 4.456, "c": 8.925}, "sites": [["Rb", "1a", 0, 0, 0], ["Rb", "1b", 0.5, 0.5, 0.3041], ["Al", "2c", 0.5, 0, 0.6703], ["Sn", "1a", 0, 0, 0.48], ["Si", "1b", 0.5, 0.5, 0.8286]], "relaxed_in": "r²SCAN", "before_relaxation": {"source": "a calculated one from the Open Quantum Materials Database", "space_group": "P4mm", "cell": {"a": 4.469, "c": 9.1}, "sites": [["Rb", "1a", 0, 0, 0], ["Rb", "1b", 0.5, 0.5, 0.3136], ["Al", "2c", 0.5, 0, 0.6778], ["Sn", "1a", 0, 0, 0.4877], ["Si", "1b", 0.5, 0.5, 0.8351]]}}, "notes_on_the_results": {"notes": ["No moments survive from a start with parallel spins.", "It has no gap, as the valence and conduction bands overlap, by at least 0.51 eV.", "With spin–orbit coupling it has no gap, as the valence and conduction bands overlap by at least 0.36 eV. Without it there is none, as they overlap by at least 0.51 eV. The two overlaps come from different k-points, so a change in them needn't all be the coupling's."]}, "run_times": {"relaxation_and_ground_state": ["The learned potential PET-MAD, first guess at the structure, which DFT may not use (6 atoms): 9 s on 4 vCPUs (AMD EPYC).", "r²SCAN single point, 4 runs (6 atoms): from 8 s (192 k-points, light settings) to 18 s (486 k-points) on 4 vCPUs (Intel Xeon), summing to 53 s.", "r²SCAN relaxation (6 atoms, 216 k-points, 4 steps): 19 s on 4 vCPUs (Intel Xeon).", "r²SCAN single point with band energies, 3 runs (6 atoms, 294 k-points): from 13 s (bands at 15 k-points) to 24 s (bands at 126 k-points) on 4 vCPUs (Intel Xeon), summing to 51 s.", "r²SCAN single point with band energies (6 atoms, 294 k-points, bands at 370 k-points): 11 s on 16 vCPUs (Intel Xeon).", "r²SCAN single point with density of states (6 atoms, 128 k-points, 1,024-point k-mesh for the density of states): 23 s on 4 vCPUs (Intel Xeon).", "r²SCAN+SOC single point with density of states (6 atoms, 128 k-points, 1,024-point k-mesh for the density of states): 21 s on 16 vCPUs (Intel Xeon).", "r²SCAN+SOC single point with band energies (6 atoms, 128 k-points, bands at 11 k-points): 23 s on 4 vCPUs (Intel Xeon).", "Together these used 20 vCPU-minutes."]}}